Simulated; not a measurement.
{"formula": "SrNb2As2", "space_group": "I4/mmm", "property": "orbital make-up of the electronic states", "method": {"name": "r²SCAN, with Löwdin's projections of the states", "program": "our DFT code", "known_error": "In our tests on 61 crystals, our DFT code and VASP agreed within 0.05 eV on a centre and 1 point on a share nine times in ten, but another choice of orbitals often changes a share by 10 to 60% of itself, and typically moves a centre by 0.1 eV, or by 0.3 for an early metal's d and 0.7 for a metal's p."}, "notes": ["Our DFT code projects the states on free atoms' orbitals, made orthogonal by Löwdin's method, and our own script averages over energy, so counts and shares are approximate.", "A shell's centre is the mean energy of the middle 80% of its filled states, over all its element's atoms, and its marks are the means around their 10% and 90% points. Its count includes its share of the bonds, so a formally empty shell has one too.", "Energies are from the Fermi level, and states are counted down to −17 eV. A shell may have gaps between its marks, so its centre is a mean and needn't be a level. Weight in a distant band can pull a mark far out, and the centre too.", "Densities of states are of both spins, and are converged to about 5%, except beside narrow peaks and in dips. Those at the Fermi level are averaged over about 0.1 eV, so beside a steep edge they take in its tail.", "The rest of the states lies in shells that aren't named, such as most elements' outer s, or in no orbital, as between the atoms. Most metals' empty p shells aren't projected on, so their neighbours' counts and shares take in part of that weight.", "The empty d shell of Sr is projected on for the shares, and not for the counts.", "The d shell of Sr is wide enough to take in part of the neighbours' states, so its weight at the Fermi level can be too high."], "values": {"filled_shells": {"Nb 4d": {"electrons_per_atom": 4.3, "centre_eV": -2.21, "lower_mark_eV": -5.6, "upper_mark_eV": -0.6}, "As 4s": {"electrons_per_atom": 1.6, "centre_eV": -11.31, "lower_mark_eV": -11.8, "upper_mark_eV": -7.8}, "As 4p": {"electrons_per_atom": 4.0, "centre_eV": -3.37, "lower_mark_eV": -4.7, "upper_mark_eV": -1.6}}, "states_at_the_fermi_level_per_eV_per_atom": 0.39, "mean_states_per_eV_per_atom_in_ranges_from_the_fermi_level": {"−1.5 to 0 eV": 0.65, "−0.3 to 0 eV": 0.38, "0 to 0.3 eV": 0.36, "0 to 1.5 eV": 0.43}, "shares_at_the_fermi_level_percent": {"Nb 4d": 73, "As 4p": 17, "Sr 4d": 5, "As 4s": 3, "the rest": 3}, "states_at_the_fermi_level_per_eV_per_atom_of_its_element": {"Sr 4d": 0.093, "Nb 4d": 0.71, "As 4s": 0.026, "As 4p": 0.16}}, "structure": {"cell": {"a": 4.032, "c": 13.648}, "sites": [["Sr", "2a", 0, 0, 0], ["Nb", "4d", 0, 0.5, 0.25], ["As", "4e", 0, 0, 0.3772]], "relaxed_in": "r²SCAN", "starting_structure": "a calculated one from the Alexandria database"}, "ground_state": {"method": "r²SCAN", "program": "our DFT code", "energy_above_hull_meV_per_atom": 55, "magnetic_order": "none"}, "notes_on_the_results": {"notes": ["Within 1.5 eV of the Fermi level the density of states, per eV and atom and averaged over about 0.1 eV, is highest (1.12) at −0.95 eV. It stays above half of that from −1.58 to −0.68 eV, which reaches beyond those 1.5 eV. Within 1.5 eV of the Fermi level it is lowest (0.31) at +0.40 eV."]}, "run_times": {"this_property": ["Our DFT code, r²SCAN single point with density of states, 2 runs (5 atoms, 9×9×9 k-mesh, 17×17×17 k-mesh for the density of states): 12 to 13 s each on 16 vCPUs (AMD EPYC).", "Of these, the runs added for the analysis of the shells (methods run: r²SCAN) used 3.2 vCPU-minutes.", "Of these, the runs added for the analysis of the Fermi level (methods run: r²SCAN) used 3.5 vCPU-minutes.", "A calculation may also rest on runs that weren't added for it."]}}